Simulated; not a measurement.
{"material": "amorphous La₂O₃", "defect": "C in place of La", "method": "These results are calculated by density functional theory, in the hybrid HSE06 unless a key names another functional. The film is modelled by 6 periodic cells, with no surface, which were chosen from 9 for a low energy and a wide gap. First the learned potential PET-MAD-S 1.6 quenched them from the melt at about 400 K/ps, with springs to keep hot anions from pairing. r²SCAN then aged each by keeping whichever of over 100 local disturbances lowered it, and r²SCAN+rVV10 relaxed it to zero stress. Plain r²SCAN then relaxed its atoms once more. Each site is a random La atom of a cell. The film only relaxes about the defect, and isn't melted or annealed with it, so an impurity that was there during growth may be bonded otherwise. Our plane-wave PAW DFT code relaxed each charge at fixed volume and spin, first in r²SCAN (500 eV) from distorted starts and from the neighbouring charges' structures, and then in HSE06 (450 eV) from the best of those, at Γ. Spin–orbit coupling and zero-point motion are left out. Charged cells have Kumagai and Oba's correction, and vertical levels that of Gake et al., both in our own code, with the film's dielectric constants from perturbation theory in r²SCAN, at Γ in one to three of its cells. A carrier that is trapped away from the defect gets a point charge of its own, even in a neutral cell. Where such a neutral has one pair and no spin, the defect's point charge is shifted by the dipole of the ions' moves. With a distant carrier the correction is rough, and can be off by more than the error stated below.", "known_error": "In our tests, mostly on vacancies, H and main-group guests in oxides and nitrides, a site's thermodynamic level in HSE06 moved by 0.05 eV in VASP at the same structures (root mean square), by 0.2 in a cell four times as large, and by 0.2 with 60% more starts, which moved a mean of six sites by 0.1. Most hardly moved, and a few by 1 eV or more. Those starts moved HSE06's vertical levels by 0.4 eV, and formation energies in both HSE06 and r²SCAN by 0.2, apart from two sites in Si₃N₄. Where we compared them, HSE06's gaps of such cells lay from about 1.5 eV under measured ones (SiO₂ and AlN) to about 1 over (Nb₂O₅), so whether a level near an edge is in a real film's gap isn't settled.", "check_against_measurements": "In HSE06, eleven vertical levels in amorphous oxides were 0.9 eV from measured absorption, photoemission and detrapping energies (root mean square), which misses our bar of 0.6, though an absorption also has the attraction that these leave out. The error in a change was 1.2 eV, against 2.1 for predicting none. HSE06's thermodynamic levels in two silicate glasses failed against redox potentials in melts: under 80% of pairs were in order, and changes were worse than predicting none. A melt compensates each charge and these cells don't, and the errors follow the defect's charge, by about 1 eV for each unit.", "definitions": "A level is the Fermi level at which two relaxed charges are equal in energy, whatever barrier lies between them. A vertical level keeps the atoms of its first charge, and has no attraction between electron and hole. Each method's edges are its own highest filled and lowest empty levels of the same cell with nothing added. They can be tail states, and they and the film's own traps can lie on the miscoordinated atoms that a fast quench leaves. U is the level at which a charge gains an electron less that at which it loses one. It is given only at sites where every carrier is on or beside the defect, and the spin on the C changes in both steps with no bond between anions made or broken, so its mean needn't be the difference of the mean levels. A carrier counts as spread if under about half of it lies in a sphere of 15 atoms' volume. So small a cell can't hold a shallow, hydrogen-like state. A state with no unpaired electron is spin-restricted. Each method has its own state of each charge, which is the lowest that it found before any correction, except that one with a spread carrier has to be 0.7 eV lower to count, and one with a carrier trapped elsewhere 0.5 eV. Charges that weren't tried can be lower, as the film itself can trap further carriers. A bond is any contact within 0.45 Å of the covalent radii's sum that no third atom bridges at over 80°. But two cations, or two anions, that have two N or O neighbours in common count as bonded only if they share a filled orbital near the gap. Formation energies have the Fermi level at the method's own valence edge, and exchange atoms with graphite and double hcp La. They leave out what the glass itself gained, where undoing the defect shows a gain. If the C held all the change, its formal valence would be the charge plus 3.", "charges_tried": ["+1", "0", "−1"], "sites": 6, "levels": [{"charges": "+1/0", "above_valence_edge_in_hse06_ev": {"mean": 4.12, "standard_deviation": 0.48, "sites": 6}, "below_conduction_edge_in_hse06_ev": {"mean": 0.63, "standard_deviation": 0.47, "sites": 6}, "above_valence_edge_by_site_in_hse06_ev": [3.77, 4.2, 4.16, 5.01, 3.68, 3.94], "above_valence_edge_where_all_carriers_are_on_or_beside_the_defect_in_hse06_ev": {"mean": 4.28, "standard_deviation": 0.52, "sites": 4}, "above_valence_edge_in_r2scan_ev": {"mean": 3.33, "standard_deviation": 0.46, "sites": 6}, "notes_on_hse06": ["At 2 of the 6 sites a carrier lies mainly on the film's atoms beyond the defect's first neighbours at charge 0, in a trap that the film has anyway or that the defect made.", "At 1 of the 6 sites it lies above the conduction edge, so charge 0 is at best metastable."]}, {"charges": "0/−1", "above_valence_edge_in_hse06_ev": {"mean": 2.71, "standard_deviation": 0.78, "sites": 6}, "below_conduction_edge_in_hse06_ev": {"mean": 2.04, "standard_deviation": 0.82, "sites": 6}, "above_valence_edge_by_site_in_hse06_ev": [2.92, 2.09, 2.49, 1.94, 4.11, 2.75], "above_valence_edge_where_all_carriers_are_on_or_beside_the_defect_in_hse06_ev": {"mean": 2.36, "standard_deviation": 0.44, "sites": 4}, "above_valence_edge_in_r2scan_ev": {"mean": 1.86, "standard_deviation": 0.77, "sites": 6}, "notes_on_hse06": ["At 2 of the 6 sites a carrier lies mainly on the film's atoms beyond the defect's first neighbours at charge 0, in a trap that the film has anyway or that the defect made."]}, {"charges": "+1/−1", "above_valence_edge_in_hse06_ev": {"mean": 3.42, "standard_deviation": 0.25, "sites": 6}, "below_conduction_edge_in_hse06_ev": {"mean": 1.34, "standard_deviation": 0.3, "sites": 6}, "above_valence_edge_by_site_in_hse06_ev": [3.34, 3.14, 3.32, 3.47, 3.89, 3.34], "above_valence_edge_in_r2scan_ev": {"mean": 2.59, "standard_deviation": 0.27, "sites": 6}}], "vertical_levels": [{"from_charge": "0", "to_charge": "+1", "above_valence_edge_in_hse06_ev": {"mean": 1.38, "standard_deviation": 1.01, "sites": 4}, "below_conduction_edge_in_hse06_ev": {"mean": 3.42, "standard_deviation": 1.04, "sites": 4}, "above_valence_edge_by_site_in_hse06_ev": [1.46, 1.99, 2.14, -0.06, null, null], "notes_on_hse06": ["At 1 of the 6 sites it lies within the valence band.", "At 2 of the 6 sites there is no value, as a carrier lay away from the defect, the orbital nearest the gap wasn't the defect's, the changed state wasn't found on it, or a calculation failed. Any mean leaves such sites out."]}, {"from_charge": "0", "to_charge": "−1", "above_valence_edge_in_hse06_ev": {"mean": 4.2, "standard_deviation": 0.69, "sites": 2}, "below_conduction_edge_in_hse06_ev": {"mean": 0.54, "standard_deviation": 0.79, "sites": 2}, "above_valence_edge_by_site_in_hse06_ev": [null, null, 4.68, 3.71, null, null], "notes_on_hse06": ["At 4 of the 6 sites there is no value, as a carrier lay away from the defect, the orbital nearest the gap wasn't the defect's, the changed state wasn't found on it, or a calculation failed. Any mean leaves such sites out.", "At 1 of the 6 sites it lies within the conduction band."]}, {"from_charge": "−1", "to_charge": "0", "above_valence_edge_in_hse06_ev": {"mean": 0.27, "standard_deviation": 0.2, "sites": 6}, "below_conduction_edge_in_hse06_ev": {"mean": 4.48, "standard_deviation": 0.23, "sites": 6}, "above_valence_edge_by_site_in_hse06_ev": [0.2, 0.24, 0.18, 0.27, 0.66, 0.1]}], "u_by_charge_in_hse06_ev": {"0": {"mean": -1.93, "standard_deviation": 0.92, "sites": 4}}, "states_in_hse06": [{"charge": "+1", "sites_where_it_is_the_lowest_of_the_charges_tried_somewhere_in_the_gap": 6, "sites_by_unpaired_electrons": {"0": 6}, "bonds_of_the_added_C": {"O": {"mean_number": 3.0, "mean_length_angstrom": 1.28}}, "formation_energy_in_r2scan_ev": {"mean": 3.61, "standard_deviation": 0.74, "sites": 6}}, {"charge": "0", "sites_by_where_its_carriers_lie": {"on or beside the defect": 4, "some trapped elsewhere in the film": 2}, "sites_where_it_is_the_lowest_of_the_charges_tried_somewhere_in_the_gap": 1, "sites_by_unpaired_electrons": {"1": 6}, "sites_by_element_with_most_spin": {"C": 4, "La": 2}, "the_guests_spin_and_bonds_are_of": "the 4 of these sites with no carrier elsewhere", "spin_on_the_added_C_where_the_state_has_unpaired_electrons": {"mean": 0.51, "standard_deviation": 0.09, "sites": 4}, "bonds_of_the_added_C": {"O": {"mean_number": 2.8, "mean_length_angstrom": 1.33}, "La": {"mean_number": 0.2, "mean_length_angstrom": 2.73}}, "formation_energy_in_r2scan_ev": {"mean": 6.94, "standard_deviation": 0.76, "sites": 6}}, {"charge": "−1", "sites_by_where_its_carriers_lie": {"on or beside the defect": 6}, "sites_where_it_is_the_lowest_of_the_charges_tried_somewhere_in_the_gap": 6, "sites_by_unpaired_electrons": {"0": 6}, "bonds_of_the_added_C": {"O": {"mean_number": 2.0, "mean_length_angstrom": 1.3}, "La": {"mean_number": 1.3, "mean_length_angstrom": 2.83}}, "formation_energy_in_r2scan_ev": {"mean": 8.79, "standard_deviation": 1.08, "sites": 6}}], "film": {"cells": 6, "atoms_in_a_cell": {"La": 42, "O": 63}, "atoms_of_all_its_cells_by_number_of_bonds_in_r2scan": {"La": {"5": 21, "6": 139, "7": 86, "8": 6}, "O": {"3": 15, "4": 277, "5": 82, "6": 4}}, "density_in_r2scan_rvv10_g_per_cm3": 6.2, "static_dielectric_constant_in_r2scan": 27.33, "electronic_dielectric_constant_in_r2scan": 4.31, "gap_in_hse06_ev": 4.76, "gap_in_r2scan_ev": 3.74, "cells_found_to_trap_one_hole_stably_with_nothing_added_in_hse06": "6 of 6", "level_of_that_hole_above_valence_edge_in_hse06_ev": {"mean": 0.87, "standard_deviation": 0.08, "sites": 6}, "cells_found_to_trap_one_electron_stably_with_nothing_added_in_hse06": "6 of 6", "level_of_that_electron_above_valence_edge_in_hse06_ev": {"mean": 4.09, "standard_deviation": 0.18, "sites": 6}}, "run_times": ["a batch of r²SCAN relaxations in our DFT code, 123 runs (105 atoms): 15 to 997 s each on 16 vCPUs (AMD EPYC, Intel Xeon).", "a batch of HSE06 relaxations in our DFT code, 40 runs (105 atoms): 57 to 709 s each on 16 vCPUs (AMD EPYC).", "a batch of HSE06 single points in our DFT code, 6 runs (105 atoms): 89 to 199 s each on 16 vCPUs (AMD EPYC).", "a further HSE06 relaxation in our DFT code, 4 runs (105 atoms): 159 to 573 s each on 8 vCPUs (Intel Xeon).", "a further HSE06 relaxation in our DFT code (105 atoms): 292 s on 16 vCPUs (Intel Xeon).", "a further HSE06 single point in our DFT code, 3 runs (105 atoms): 67 to 141 s each on 8 vCPUs (Intel Xeon)."]}